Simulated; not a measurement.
{"formula": "LuNbO4", "space_group": "I4_1/a", "property": "point defect", "of": {"defect": "Lu vacancy"}, "method": {"name": "r²SCAN supercell at one k-point, searched from several starting structures in PBEsol, corrected for its size, and set against HSE06's band edges", "program": "VASP 6.6.1, with our DFT code for the band edges and the permittivity, and pydefect 0.10.1 for the correction"}, "notes": ["Charges from +3 to −3 were calculated, in a supercell of 60 atoms whose images lie 9.8 Å apart. There, at one mean-value k-point, away from Γ, VASP relaxed 38 defect structures with PBEsol, and then, with r²SCAN, the best at each charge that the defect held. A relaxation stops, often at its first step in the second functional, once it is predicted to gain under 4 meV more in the first or 8 meV in the second, and that gain is counted. One that runs out of steps may have up to 50 meV left. The size correction (after Kumagai and Oba) uses a static permittivity of 15 to 23 by axis.", "At a charge of −1 or above, the vacancy's holes can bond the anions around it in many ways. So further starting structures brought those anions together, or moved one towards the empty site. The most promising new structures, if any, were also relaxed in r²SCAN, and count where it finds them clearly lower. A still lower one isn't ruled out.", "The remaining notes are on the crystal's structure and ground state.", "In a wide-gap oxide of Ti, V, Nb, Ta, Mo or W, the gap in r²SCAN is typically 0 to 15% below the measured edge of absorption, by our tests."], "caution": "Some of these results are doubtful; see the notes after them.", "structure": {"origin_choice": 2, "cell": {"a": 5.134, "c": 10.816}, "sites": [["Lu", "4a", 0, 0.25, 0.125], ["Nb", "4b", 0, 0.25, 0.625], ["O", "16f", 0.1828, 0.0024, 0.2845]], "relaxed_in": "r²SCAN", "starting_structure": "a guess, made by putting other elements into another crystal's structure, and relaxing or resizing it with learned potentials"}, "values": {"host_band_gap_eV": 5.35, "stable_charges": [2, 1, 0, -1, -3], "further_charges_may_be_stable": true, "transition_levels": [{"charges": "+2/+1", "above_valence_band_eV": 1.16, "below_conduction_band_eV": 4.19}, {"charges": "+1/0", "above_valence_band_eV": 1.18, "below_conduction_band_eV": 4.17}, {"charges": "0/-1", "above_valence_band_eV": 1.2, "below_conduction_band_eV": 4.16}, {"charges": "-1/-3", "above_valence_band_eV": 1.27, "below_conduction_band_eV": 4.08}], "formation_energy_with_fermi_level_at_valence_band_top_eV": {"+2": 3.75, "+1": 4.92, "0": 6.1, "-1": 7.3, "-3": 9.84}, "formation_energy_with_fermi_level_in_mid_gap_eV": 1.81, "growth_for_these_energies": {"favours_the_defect": "most", "chemical_potentials_from_elements_at_0_K_eV": {"Lu": -8.78}, "in_equilibrium_with": ["O₂ gas at 1000 K and 1 bar", "solid Nb₂O₅ from the Materials Project"]}, "opposite_growth": {"chemical_potentials_from_elements_at_0_K_eV": {"Lu": -3.2}, "in_equilibrium_with": ["solid Lu₂O₃ from the Materials Project", "solid NbO from the Materials Project"], "adds_to_formation_energy_eV": 5.58}, "unpaired_electrons": {"+2": 1, "+1": 0, "0": 1, "-1": 0, "-3": 0}}, "ground_state": {"method": "r²SCAN", "program": "our DFT code", "energy_above_hull_meV_per_atom": 0, "magnetic_order": "none"}, "notes_on_the_results": {"notes": ["Aligned by the mean electrostatic potential, HSE06's valence-band top lies 0.72 eV below r²SCAN's, and its conduction-band bottom 0.46 eV above r²SCAN's, whose gap is 4.16 eV with the supercell's settings. Unless it is said below, a deep level stays put while those edges move, so its depth changes by that edge's shift.", "The level (−1/−3) takes more than one electron at once, but there the charge −2 lies 0.05 eV higher with its hole self-trapped (and its self-interaction taken out), so near that a negative U isn't shown.", "At a charge of −3, its 8 nearest O (at first 2.29 to 2.34 Å away) move about 0.15 Å outwards. At a charge of −1, one O atom nearby moves 1.1 Å, and then has 1 O at 1.47 Å. At a charge of 0, with one unpaired electron and 83% of the atoms' spin on two O, one O atom nearby moves 1.2 Å, and then has 1 O at 1.35 Å. At a charge of +1, one O atom nearby moves 2.2 Å, into the empty site, and then has 2 O at 1.46 Å. At a charge of +2, with one unpaired electron and 74% of the atoms' spin on two O, one O atom nearby moves 2.3 Å, into the empty site, and then has 2 O at 1.35 to 1.39 Å.", "The following capture's numbers are only for information, and aren't settled, since one of its two states is never stable. At a charge of −2 the defect can capture an electron from the conduction-band bottom, which frees 4.13 eV. The atoms then move, and give 1.72 eV to phonons, so the emission peaks at 2.41 eV. Of that relaxation, 0.43 eV is the correction for the cell's size, mostly for the ions' polarisation beyond it. The motion and its forces are only those within the cell. By the forces that set off that motion, the phonons' mean energy is 44 meV, and so the Huang–Rhys factor is 39. That makes the band 0.65 eV wide at half its height in the cold, and 0.78 eV at 300 K. The two states' parabolas cross 0.84 eV up, which is the classical barrier to capture without light. Any error in HSE06's gap passes into these energies. This capture is at the level (−2/−3), 1.22 eV above the valence-band top and 4.13 eV below the conduction-band bottom. That isn't among the levels above, since the state at a charge of −2 misses being stable by 0.05 eV where it comes nearest. In that state the hole traps itself. It is shared by two O, which close from 2.87 to 2.32 Å and hold 46% and 40% of its orbital. Stiff modes rule the phonons' mean energy, so the Huang–Rhys factor is a lower bound. The electron is taken from its band's edge, though by this method it first traps itself in this crystal, by 0.67 eV, which would lower the zero-phonon line by as much. In our tests in GaN, this method's emission peaks were 0.15 to 0.9 eV too low.", "Where this defect's charge is +2 or +1, an atom has left its site, or a carrier lies some way off, so the defect has no clear centre. The size correction's point charge is then put at whichever of several places, among the defect's parts, makes the correction largest. One point charge describes so extended a defect only roughly, so those energies and their levels are less sure.", "These further numbers aren't settled. A state at a charge of +3 isn't counted, since this method can't put a further, loosely held hole on the same footing as the trapped first one. If it is counted, then by r²SCAN's own states, at +3, +2, +1, 0, −1 and −3, without the trapped one, (+3/+2) lies 0.44 eV above the valence-band top.", "With the Fermi level at the valence-band top, the formation energy is 8.62 eV at a charge of −2. By these runs that charge is never stable.", "O₂ is taken as no richer than at 1000 K and 1 bar, and all else is at 0 K. With the Fermi level less than 2.07 eV below the conduction-band bottom its energy is below zero, so it would form until it had pushed the Fermi level back.", "The charges +1 and 0 are stable by 0.01 eV at most, which is within this method's error, so they may not all be stable. Only the nearest neighbours are listed, so longer bonds may be left out. In such a compound of Nb, HSE06's gap may be too wide as well as too narrow, and the levels' depths err with it. The edges' error also passes into the formation energies of charged states, and of those with a shallow or localised carrier.", "Another form of this crystal is 2 meV per atom lower, so this one may be unstable to a distortion that this supercell can't hold.", "At one or more charges, the potentials at the distant atoms, on which the correction for the supercell's size is aligned, disagree among themselves. So that correction is unusually uncertain there, and the values that it's likeliest to spoil aren't given."], "on_the_method": {"known_error": "This sort of defect wasn't checked systematically, but donors' levels deeper than 0.1 eV were 0.4 eV from measured ones on average, and anion vacancies' 0.6 eV; formation energies were 0.5 eV off for Schottky and Frenkel pairs, nearly all in halides, and a like calculation of neutral oxygen vacancies was 0.8 eV off."}}, "run_times": {"this_property": ["Our DFT code, r²SCAN single point (12 atoms, 75 k-points): 7 s on 4 vCPUs (AMD EPYC).", "Our DFT code, HSE06 single point with band energies (12 atoms, 32 k-points, bands at 2 k-points): 26 s on 16 vCPUs (AMD EPYC).", "Our DFT code, r²SCAN single point with band energies (12 atoms, 128 k-points, bands at 4 k-points): 8 s on 4 vCPUs (AMD EPYC).", "Our DFT code, r²SCAN DFPT Γ-point phonons, permittivity and Born charges with their ground state (12 atoms, 75 k-points, further k-points of its own for the field's response): 24 s on 16 vCPUs (AMD EPYC).", "pydefect, finite-size charge corrections, 49 runs: 1 to 3 s each on 4 vCPUs (AMD EPYC), summing to 1.8 min.", "Its runs, timed or not, include those on the perfect crystal, and any on an element, but not those behind its hull of competing phases."]}}